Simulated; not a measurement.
{"formula": "Rb2TlSbF6", "space_group": "R3", "property": "refractive index and optical absorption", "method": {"name": "r²SCAN with spin–orbit coupling, by independent particles, with the shift that would give HSE06's gap without the coupling, and without excitons, local fields or phonons", "program": "dft", "known_error": "In our tests it missed 15 measured gaps of compounds of Tl, Pb or Bi by 0.4 eV on average, mostly too low, and eight refractive indices were 4% too high."}, "notes": ["Each transition is smeared by 0.1 eV, which limits how well an onset is placed.", "In our tests on five halides of Tl or Pb, HSE06's gap with the coupling was 0.4 to 1.0 eV narrower than the measured one.", "The remaining notes are on the crystal's structure and ground state.", "Without spin–orbit coupling, the gap in r²SCAN of a halide of Tl or Pb is typically about 10% too narrow.", "With spin–orbit coupling a gap in r²SCAN is usually too narrow, so it needn't be nearer the real one than the gap without."], "structure": {"cell": {"a": 6.858, "c": 15.171}, "sites": [["Rb", "3a", 0, 0, 0], ["Rb", "3a", 0, 0, 0.4966], ["Tl", "3a", 0, 0, 0.2558], ["Sb", "3a", 0, 0, 0.7445], ["F", "9b", 0.0286, 0.4092, 0.0311], ["F", "9b", 0.0392, 0.7989, 0.8307]], "relaxed_in": "r²SCAN", "starting_structure": "a calculated one from the Open Quantum Materials Database"}, "values": {"refractive_index_at_long_wavelengths": 1.64, "electronic_permittivity": 2.69, "refractive_index_at_589_nm": 1.67, "refractive_index_at_589_nm_by_polarisation": {"across c": 1.68, "along c": 1.65}, "birefringence_at_long_wavelengths": 0.026, "birefringence_at_589_nm": 0.031, "abbe_number": 30, "onset_of_direct_absorption_at_1_per_μm_eV": 5.06, "onset_above_band_gap_eV": 0.27, "onset_of_direct_absorption_at_10_per_μm_eV": 5.21, "direct_absorption_at_589_nm_per_μm": 0, "efficiency_of_an_ideal_solar_cell_0.5_μm_thick_by_direct_absorption_percent": 0.0}, "ground_state": {"method": "r²SCAN", "program": "dft", "energy_above_hull_meV_per_atom": 62, "magnetic_order": "none"}, "notes_on_the_results": {"notes": ["Every transition is moved up by 0.80 eV, which without the coupling would make the least direct gap 5.35 eV, as in HSE06. The coupling narrows r²SCAN's least direct gap by 0.28 eV, to 4.26 eV, which the shift makes 5.06 eV. It narrows r²SCAN's band gap by 0.19 eV, and the same change turns the 4.98 eV in HSE06 into 4.80 eV.", "Up to 12 eV, the mean ε₂, smoothed by 0.1 eV, has peaks of 3.4 at 6.5 eV and 1.9 at 8.7 eV.", "Without the coupling, by the same functional and shift, absorption would reach 1 per μm at 5.35 eV, which is 0.37 eV above its band gap of 4.98 eV; the index at 589 nm would be 1.66; the Abbe number would be 31.5; a film's efficiency would be 0.0%."]}, "run_times": {"this_property": ["r²SCAN single point (10 atoms, 50 k-points): 7 s on 4 vCPUs (Intel Xeon).", "HSE06 single point with band energies (10 atoms, 3×3×3 k-mesh, bands at 2 k-points): 11 s on 16 vCPUs (Intel Xeon).", "r²SCAN+SOC single point with band energies (10 atoms, 50 k-points, with a search for the band edges over many further k-points): 11 s on 16 vCPUs (Intel Xeon).", "r²SCAN+SOC single point with independent-particle optics (10 atoms, 5×5×5 k-mesh, 15×15×15 k-mesh for the optics, 168 bands): 8.8 min on 16 vCPUs (Intel Xeon).", "r²SCAN single point with independent-particle optics (10 atoms, 5×5×5 k-mesh, 15×15×15 k-mesh for the optics, 84 bands): 59 s on 16 vCPUs (AMD EPYC).", "r²SCAN single point with independent-particle optics (10 atoms, 80 k-points, 84 bands, k·p interpolation between the k-points): 37 s on 4 vCPUs (Intel Xeon).", "Together these used 2.7 vCPU-hours."]}}